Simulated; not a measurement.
{"formula": "Ag2ThF6", "space_group": "Immm", "property": "refractive index and optical absorption", "method": {"name": "r²SCAN by independent particles, moved to HSE06's gap, without excitons, local fields, phonons or spin–orbit coupling", "program": "dft", "known_error": "In our tests on 54 crystals with direct gaps over 1.2 eV, it missed the refractive index measured below the gap by 3% on average, while Abbe numbers were about a quarter too high, and absorption near the edge was often only half the measured."}, "notes": ["The onsets rest on HSE06's gap, which is too narrow in such halides, and leave out excitons, which lower a real edge and so take back part of that error. In our tests on five, that gap lay from 1.5 eV under the measured edge of absorption to 0.3 above it.", "The remaining notes are on the crystal's structure and ground state.", "r²SCAN puts Cu's and Ag's filled d levels too high, so such a compound's gap is typically 1 to 2 eV too narrow, and can close."], "caution": "Some of these results are doubtful; see the notes after them.", "structure": {"cell": {"a": 4.082, "b": 5.708, "c": 12.14}, "sites": [["Ag", "4i", 0, 0, 0.3232], ["Th", "2a", 0, 0, 0], ["F", "4h", 0, 0.2788, 0.5], ["F", "8l", 0, 0.242, 0.1494]], "relaxed_in": "r²SCAN", "starting_structure": "a calculated one from the Alexandria database"}, "values": {"refractive_index_at_long_wavelengths": 1.6, "electronic_permittivity": 2.57, "refractive_index_at_589_nm": 1.62, "refractive_index_at_589_nm_by_polarisation": {"along a": 1.61, "along b": 1.62, "along c": 1.63}, "birefringence_at_long_wavelengths": 0.019, "birefringence_at_589_nm": 0.02, "abbe_number": 66, "onset_of_direct_absorption_at_1_per_μm_eV": 5.38, "onset_above_band_gap_eV": 1.09, "onset_of_direct_absorption_at_10_per_μm_eV": 6.85, "direct_absorption_at_589_nm_per_μm": 0, "efficiency_of_an_ideal_solar_cell_0.5_μm_thick_by_direct_absorption_percent": 0.0}, "ground_state": {"method": "r²SCAN", "program": "dft", "energy_above_hull_meV_per_atom": 37, "magnetic_order": "none"}, "notes_on_the_results": {"notes": ["Every transition is moved up by 1.56 eV, which makes the least direct gap 4.29 eV, as in HSE06. That is also its band gap.", "The transition across r²SCAN's least direct gap, at Γ, is forbidden or nearly so: its Kane energy 2|p|²/m is under 0.01 eV. No transition at that point up to 3.0 eV higher has a mean Kane energy of 1 eV.", "Direct absorption that is under 1 per μm, but can still matter in a thick piece, begins at the least direct gap of 4.29 eV.", "Some polarisation reaches 1 per μm at 5.21 eV, and at 5.62 eV all of them do, a spread of 0.41 eV. By axis, it is first reached at 5.21 eV along a, 5.42 eV along b and 5.62 eV along c.", "Up to 11 eV, the mean ε₂, smoothed by 0.1 eV, has peaks of 0.56 at 7.0 eV, 1.1 at 8.3 eV and 2.8 at 10.3 eV.", "Spin–orbit coupling, which is left out, narrows the least direct gap by 0.09 eV, and may move the onsets by as much."]}, "run_times": {"this_property": ["HSE06 single point with band energies (9 atoms, 72 k-points, bands at 1 k-point): 23 s on 16 vCPUs (Intel Xeon).", "r²SCAN single point with independent-particle optics (9 atoms, 128 k-points, 88 bands, k·p interpolation between the k-points): 1.7 min on 4 vCPUs (Intel Xeon).", "r²SCAN single point with independent-particle optics (9 atoms, 128 k-points, 1 k-point for the optics, 28 empty bands): 25 s on 4 vCPUs (Intel Xeon).", "Together these used 15 vCPU-minutes."]}}